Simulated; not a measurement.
{"step": "H in the O vacancy → the vacancy + H on a nearby anion, in a cell of charge +1", "site": "a vacancy of O", "place": "2.4 Å into the amorphous HfO₂ from interface 1, the upper (001) face of Ge under HfO₂", "stack": "HfO₂ on Ge(001)", "series": ["the step H in the O vacancy → the vacancy + H on a nearby anion, in a cell of charge +1, at the O vacancy of amorphous HfO₂ in a stack of HfO₂ on Ge(001), by its depth at interface 1, the upper (001) face of Ge under HfO₂"], "model": "The clean cell has 215 atoms and is 11.4 × 11.4 Å in the plane. It repeats 15 Å of Ge and 13 Å of amorphous HfO₂, with no vacuum. The cell is a periodic stack of 15 Å of Ge(001), at its own r²SCAN lattice in the plane, and 13 Å of amorphous HfO₂, of about 10.0 g/cm³. The channel's two faces have 24 Ge–O and 4 Ge–H bonds, and 2 Ge–Ge between their own atoms. The film has just enough oxygen to close every shell. The learned potentials NEP89 and PET-MAD melted the film and cooled it over about 160 ps, with restraints that kept the faces' chosen bonds, the layers and a small dipole, and kept it from crystallising. It was chosen from several such quenches for a clean gap and a weak field in the channel, in r²SCAN. r²SCAN made and undid 12 defects in it, to let it settle, and relaxed its atoms and its period. A real interface has many local structures, and this is only one model.", "method": "Plane-wave PAW DFT in our DFT code, with waves that fade out about a cutoff of 510 eV and end at 561, the one k-point (¼, ¼, ¼) and 0.01 eV of Gaussian smearing. A model of springs sketched routes for this step, with its possible partners and the sides from which they meet. A learned potential followed those, and proposed 4 routes. The meta-GGA r²SCAN took a single point at each one's top, and relaxed the ends of each, with all atoms free in a fixed lattice. It ran a climbing-image nudged elastic band of five inner images on 2 of them, and the one with about the lowest top is given, with a preference for the named bonds and for low ends. That path dipped under an end, so it was run again from the dip. The screened hybrid HSE06 then relaxed that route's ends and band again. The values in the double range-separated hybrid HISS are single points on HSE06's structures. A charge's periodic images are removed by this study's own solution of Komsa and Pasquarello's model for layered dielectrics. A band edge is the bulk's in the same functional, lined up by the potential in its layer. Every functional's start, top and end were solved with a search for lower electronic states. This is one step at one site of one model, and another mechanism can be lower. The energies have no vibrations, tunnelling or temperature.", "known_errors": "Against 10 measured activation energies of H₂'s reaction with dangling bonds and of the H's loss, with zero-point terms, HSE06 was 0.35 eV off on average (16% of their size). That missed our marks, but beat predicting no change between like cases. The others' mean misses were: HISS 0.36 eV (17%), r²SCAN 0.39 eV (18%). At the Si and Ge of a channel, its barriers counted from H₂ in the gas were on average 0.33 eV too low (21%), and its energies to free an H atom 0.48 eV too high (18%). Some of the measured barriers count from H₂ dissolved in the oxide, which could move that first error by 0.1 eV (6%) either way. Those are all in Si, SiGe, SiC or SiO₂, and no other material's, passivant's or step's energy was checked. In 162 cases drawn at random, a wider search from another seed found a top over 0.1 eV lower in r²SCAN for 11, by up to 1.05 eV (65% of its barrier). In 124 cases, VASP's r²SCAN barrier on the same structures differed by 0.01 eV on average (0.9%).", "notes": ["In HSE06 O92 has left its own site at the end, and lies 0.2 Å from the vacancy's. So the vacancy has moved, and the energies that use the end include that move.", "In HSE06 the path passes a well of at least 0.83 eV, so it is more than one step, and only one of its tops was climbed.", "In r²SCAN the path passes a well of at least 0.97 eV, so it is more than one step, and only one of its tops was climbed.", "The two paths differ in whether Hf119–O148, Hf119–O190 and Hf128–O196 change, so some of the functionals' spread may come from that.", "In HISS the top is lower with more unpaired spins than the path had, and has that state's energy, without a relaxation of its own."], "conventions": "The reaction energy is the end's less the start's. Each is this route's own local minimum, with the reactants or the products side by side, and their lowest form can lie well under it. Atoms keep their numbers in the clean stack, but for added ones and the site's own H, which follow those, and z runs across the layers. Each near atom is given in one periodic image, so a bond may cross the cell's edge. An IAO charge is an atom's charge in our DFT code's intrinsic atomic orbitals. This thin cell's gap is wider than the bulk's, so it can hold a carrier on atoms that it would leave in a thick layer.", "bonds_in_HSE06": {"broken": ["Ge81–O92", "O116–Hf188", "Hf119–O151", "Hf137–H216", "Hf177–H216", "Hf188–H216"], "formed": ["O92–Hf137", "O92–Hf188", "O92–H216", "Hf119–O148", "Hf119–O190", "Hf128–O196"]}, "barrier_eV": {"HSE06": 2.31, "HISS": 2.67, "r²SCAN": 2.12}, "reverse_barrier_eV": {"HSE06": 2.89, "HISS": 3.26, "r²SCAN": 2.65}, "reaction_energy_eV": {"HSE06": -0.58, "HISS": -0.58, "r²SCAN": -0.53}, "agreement_of_the_functionals": {"spread_of_the_barrier": "0.55 eV, or 24% of HSE06's barrier", "all_give_the_reaction_energy_one_sign": true}, "paths": {"HSE06": {"distance_along_it_angstrom": [0.0, 1.62, 3.1, 4.72, 6.1, 7.02, 8.75], "uncorrected_energy_eV": [0.0, 0.36, 2.38, -0.41, -0.32, 0.41, -0.52], "lengths_angstrom": {"Ge81–O92": [1.74, 1.72, 2.01, 3.01, 3.1, 3.05, 3.1], "O92–Hf137": [3.67, 3.2, 2.27, 2.18, 2.21, 2.17, 2.24], "O92–Hf188": [4.67, 4.29, 3.32, 2.48, 2.56, 2.95, 2.34], "O92–H216": [2.71, 2.55, 1.33, 0.99, 0.98, 0.96, 0.97], "O116–Hf188": [2.58, 2.87, 2.95, 3.04, 3.28, 3.39, 3.09], "Hf119–O148": [3.06, 2.54, 2.61, 2.63, 2.84, 2.84, 2.68], "Hf119–O151": [2.19, 2.5, 3.26, 3.26, 3.28, 3.29, 3.25], "Hf119–O190": [2.94, 2.35, 2.33, 2.31, 2.26, 2.21, 2.34], "Hf128–O196": [2.85, 2.83, 2.92, 2.83, 2.45, 2.45, 2.44], "Hf137–H216": [2.09, 2.05, 2.16, 2.95, 2.89, 2.82, 2.83], "Hf177–H216": [2.18, 2.12, 2.21, 2.47, 2.42, 2.26, 2.53], "Hf188–H216": [2.2, 2.19, 2.24, 2.42, 2.39, 2.22, 2.51]}}, "r²SCAN": {"distance_along_it_angstrom": [0.0, 1.58, 3.04, 4.84, 6.4, 6.84, 8.67], "uncorrected_energy_eV": [0.0, 0.38, 2.2, -0.42, 0.32, 0.55, -0.46], "lengths_angstrom": {"Ge81–O92": [1.74, 1.73, 2.03, 3.06, 3.04, 3.02, 3.1], "O92–Hf137": [3.66, 3.06, 2.26, 2.22, 2.16, 2.17, 2.24], "O92–Hf188": [4.66, 4.25, 3.31, 2.39, 2.95, 2.95, 2.33], "O92–H216": [2.72, 2.51, 1.33, 0.98, 0.97, 0.96, 0.97], "O116–Hf188": [2.57, 2.88, 2.93, 3.02, 3.34, 3.36, 3.06], "Hf119–O151": [2.2, 2.45, 3.22, 3.22, 3.25, 3.25, 3.22], "Hf137–H216": [2.09, 2.04, 2.17, 2.91, 2.81, 2.78, 2.79], "Hf177–H216": [2.17, 2.11, 2.22, 2.49, 2.29, 2.26, 2.53], "Hf188–H216": [2.19, 2.18, 2.22, 2.44, 2.24, 2.2, 2.53]}}}, "hydrogen's_vibrations_in_r²SCAN": {"moving_atoms_with_all_others_held": ["H216"], "harmonic_modes_per_cm": {"start": [777, 1145, 1351], "top": ["873i", 970, 1155], "end": [478, 918, 3480]}, "zero_point_energy_to_add_eV": {"barrier": {"H": -0.071, "D": -0.05}, "reverse_barrier": {"H": -0.171, "D": -0.121}, "reaction_energy": {"H": 0.099, "D": 0.07}}}, "rates": {"about": "Estimates as (kT/h) exp(−barrier/kT), with any zero-point term above, and with no entropy or tunnelling. They are for atoms that already lie as at that end, so the supply of a reactant isn't in them. A barrier under 0.15 eV has none, nor has a path with no top between its ends, or an end that is held or that lies over a dip. The isotope ratio is from the harmonic partition functions of the modes above. An error of 0.1 eV is a factor of 18 at 125 °C, and of 6 at 400 °C.", "forward at 125 °C": {"log10_per_second": {"HSE06": -15.4, "HISS": -20.0, "r²SCAN": -13.0}, "spread_in_decades": 7.0, "rate_over_that_with_D_for_every_moving_H": 1.9}, "forward at 400 °C": {"log10_per_second": {"HSE06": -3.6, "HISS": -6.3, "r²SCAN": -2.2}, "spread_in_decades": 4.1, "rate_over_that_with_D_for_every_moving_H": 1.6}, "reverse at 125 °C": {"log10_per_second": {"HSE06": -21.5, "HISS": -26.2, "r²SCAN": -18.5}, "spread_in_decades": 7.7, "rate_over_that_with_D_for_every_moving_H": 4.8}, "reverse at 400 °C": {"log10_per_second": {"HSE06": -7.2, "HISS": -10.0, "r²SCAN": -5.4}, "spread_in_decades": 4.6, "rate_over_that_with_D_for_every_moving_H": 2.7}}, "electrons_in_HSE06": {"gap of Ge, eV": 0.67, "start": {"iao_charges": {"H216": -0.35, "Hf137": 1.51, "Hf188": 1.54, "Hf177": 1.53, "O92": -0.81}}, "top": {"iao_charges": {"H216": -0.01, "Hf137": 1.52, "Hf188": 1.5, "Hf177": 1.49, "O92": -0.68}, "localised orbitals over the valence edge of Ge": [{"eV": -0.34, "spin": "both", "filling": 1.0, "largest_shares": {"H216": 0.17, "Ge81": 0.14, "Ge78": 0.08, "O92": 0.07}}]}, "end": {"iao_charges": {"H216": 0.36, "Hf137": 1.57, "Hf188": 1.58, "Hf177": 1.51, "O92": -0.77}}}, "ends_in_HSE06": {"start": [{"atom": "H216", "bonds_angstrom": {"Hf137": 2.088, "Hf177": 2.183, "Hf188": 2.199}, "bond_angles_degrees": [108.0, 123.3, 124.8]}, {"atom": "Hf137", "bonds_angstrom": {"O211": 2.011, "O186": 2.059, "O167": 2.068, "O115": 2.078, "H216": 2.088, "O89": 2.357, "O93": 2.424}}, {"atom": "Hf188", "bonds_angstrom": {"O210": 1.981, "O200": 2.023, "O186": 2.145, "O196": 2.153, "H216": 2.199, "O95": 2.305, "O90": 2.408, "O116": 2.577}}, {"atom": "Hf177", "bonds_angstrom": {"O136": 2.063, "O190": 2.068, "O92": 2.075, "O148": 2.104, "H216": 2.183, "O151": 2.287, "O116": 2.336}}, {"atom": "O92", "bonds_angstrom": {"Ge81": 1.737, "Hf177": 2.075}, "bond_angles_degrees": [142.4]}], "end": [{"atom": "H216", "bonds_angstrom": {"O92": 0.971}}, {"atom": "Hf137", "bonds_angstrom": {"O211": 2.019, "O115": 2.08, "O186": 2.095, "O167": 2.12, "O92": 2.236, "O89": 2.279, "O93": 2.333}}, {"atom": "Hf188", "bonds_angstrom": {"O210": 1.963, "O200": 2.009, "O196": 2.091, "O186": 2.132, "O92": 2.338, "O90": 2.344, "O95": 2.438}}, {"atom": "Hf177", "bonds_angstrom": {"O136": 2.014, "O151": 2.021, "O190": 2.026, "O148": 2.079, "O116": 2.186, "O92": 2.241}}, {"atom": "O92", "bonds_angstrom": {"H216": 0.971, "Hf137": 2.236, "Hf177": 2.241, "Hf188": 2.338}, "bond_angles_degrees": [88.3, 95.6, 100.2, 118.3, 123.9, 125.2]}]}, "near_atoms_in_HSE06_angstrom": {"start": {"H216": [-0.02, 0.22, -0.1], "O92": [-2.44, 0.26, -1.31], "Hf137": [0.3, 2.27, 0.07], "Hf177": [-1.89, -0.8, 0.38], "Hf188": [1.94, -0.78, -0.07], "O186": [2.09, 1.34, -0.33], "O95": [0.47, -1.9, -1.45], "O116": [-0.01, -2.0, 1.08], "O200": [1.95, -0.54, 1.94], "O167": [0.77, 2.02, 2.07], "O115": [-1.61, 2.07, 0.87], "O190": [-1.31, -0.23, 2.29], "Ge81": [-1.8, 0.95, -2.77], "O89": [-0.56, 2.17, -2.12], "O90": [2.34, -0.51, -2.43], "O136": [-2.01, -2.59, -0.64], "O151": [-3.6, 0.43, 1.28], "Ge84": [1.11, -1.71, -3.06], "Hf203": [-0.19, -3.55, -0.26], "O196": [4.0, -0.23, 0.24], "O148": [-3.6, -1.85, 1.02], "Ge75": [-0.6, -0.54, -4.36], "Hf122": [-3.74, 2.45, 0.91], "Hf128": [3.66, -0.21, 3.07], "Hf119": [-4.03, 0.04, 3.39], "Hf205": [-3.59, -3.79, 0.49], "Hf145": [-5.29, -0.64, 0.46], "O169": [-5.38, 1.41, -0.1]}, "top, those over 0.1 Å from the start": {"H216": [0.0, 0.0, 0.0], "O92": [-0.92, 0.37, -0.89], "Hf137": [0.14, 2.16, 0.04], "Hf177": [-1.96, -0.88, 0.52], "Hf188": [2.07, -0.86, -0.09], "O186": [1.97, 1.32, -0.39], "O95": [0.5, -1.94, -1.34], "O116": [-0.25, -2.07, 1.27], "O200": [1.97, -0.67, 1.93], "O167": [0.68, 1.9, 2.07], "O115": [-1.65, 2.19, 0.98], "O190": [-1.8, -0.2, 2.44], "Ge81": [-1.66, 1.09, -2.61], "O89": [-0.45, 2.48, -2.15], "O136": [-2.19, -2.58, -0.55], "O151": [-3.48, 0.47, 0.22], "Hf203": [-0.31, -3.58, -0.19], "O148": [-3.67, -1.72, 1.35], "Ge75": [-0.61, -0.42, -4.33], "Hf119": [-3.93, -0.13, 3.39], "Hf205": [-3.68, -3.71, 0.65], "Hf145": [-5.29, -0.57, 0.36], "O169": [-5.56, 1.51, 0.0]}, "end, those over 0.1 Å from the start": {"H216": [-0.19, -0.23, -1.13], "O92": [-0.13, 0.15, -0.24], "Hf137": [0.29, 2.33, -0.02], "Hf177": [-1.95, -0.9, 0.56], "Hf188": [2.04, -0.71, -0.1], "O116": [-0.31, -2.14, 1.32], "O200": [1.84, -0.62, 1.9], "O190": [-1.79, -0.23, 2.46], "Ge81": [-1.94, 0.92, -2.63], "O136": [-2.19, -2.56, -0.56], "O151": [-3.45, 0.41, 0.24], "Hf203": [-0.3, -3.58, -0.2], "O196": [3.98, -0.21, 0.49], "O148": [-3.66, -1.78, 1.36], "Ge75": [-0.66, -0.42, -4.35], "Hf122": [-3.77, 2.42, 0.78], "Hf128": [3.66, -0.22, 2.91], "Hf119": [-3.91, -0.09, 3.43], "Hf205": [-3.69, -3.73, 0.62], "O169": [-5.51, 1.44, -0.11]}}, "other_routes_in_r²SCAN": ["Its top lies 0.68 eV over the given one's."], "run_times": ["r²SCAN relaxation in our DFT code (215 atoms): 202 s on 16 vCPUs (AMD EPYC).", "r²SCAN single point with a search for lower states in our DFT code, 4 runs (215 atoms): 225 to 552 s each on 32 vCPUs (AMD EPYC, Intel Xeon).", "sketches of the reaction's routes from a model of springs: 4 s on 2 vCPUs (AMD EPYC).", "searches for saddles and their ends with a learned potential, and not DFT (215 atoms): 38 s on one shared H100.", "r²SCAN single point in our DFT code, 4 runs (215 atoms): 90 to 126 s each on 16 vCPUs (AMD EPYC, Intel Xeon).", "r²SCAN relaxation of a reaction's end in our DFT code, 10 runs (215 atoms): 150 to 1,046 s each on 16 vCPUs (AMD EPYC, AMD EPYC 9755, Intel Xeon, Intel Xeon 6975P-C, Intel Xeon Platinum 8488C).", "r²SCAN elastic band in our DFT code, 3 runs (215 atoms): 1,055 to 2,710 s each on 32 vCPUs (AMD EPYC 9755, Intel Xeon).", "HSE06 relaxation in our DFT code (215 atoms): 27 s on one H200.", "HSE06 single point with a search for lower states in our DFT code (215 atoms): 64 s on one H200.", "HSE06 relaxation of a reaction's end in our DFT code, 2 runs (215 atoms): 411 to 490 s each on 32 vCPUs (AMD EPYC).", "HSE06 elastic band in our DFT code (215 atoms): 172 s on one H100.", "HSE06 single point with a search for lower states in our DFT code, 3 runs (215 atoms): 67 to 108 s each on one H100.", "HISS single point with a search for lower states in our DFT code, 3 runs (215 atoms): 85 to 291 s each on one H100.", "HISS single point with a search for lower states in our DFT code (215 atoms): 97 s on one H200.", "r²SCAN displacements of hydrogen in our DFT code, 3 runs (215 atoms): 360 to 917 s each on 16 vCPUs (AMD EPYC, Intel Xeon)."]}